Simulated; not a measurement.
{"formula": "CaSn2F11", "space_group": "Ibam", "property": "effective masses", "method": {"name": "r²SCAN without spin–orbit coupling or phonons, as the bare bands' conductivity masses, averaged over each edge's carriers at 300 K", "program": "The DFT code and BoltzTraP2 26.3.1"}, "notes": ["A carrier's mass is the harmonic mean over directions.", "The distance to the next band is the least at one k-point, among the states within 0.1 eV of the edge.", "A density-of-states mass is that of one band with both spins which would hold as many carriers.", "The moments are held in their order, which a real crystal may have lost at 300 K. Another order, even of nearly the same energy, can halve or double a heavy mass.", "Values are capped at 50 mₑ. A heavier mass is only rough, and the interpolation's noise can make it far too light.", "The calculated cell is nearly 2 copies of a smaller one. That folds the bands, so the next band can be the same one, brought from another wavevector.", "The remaining notes are on the crystal's structure and ground state.", "Where the moments lie on non-metals, the gap in r²SCAN can be far narrower than a hybrid functional's.", "r²SCAN can choose the wrong magnetic order, or give one to a crystal that really has none."], "caution": "Some of these results are doubtful; see the notes after them.", "structure": {"cell": {"a": 7.785, "b": 10.819, "c": 10.763}, "sites": [["Ca", "4a", 0, 0, 0.25], ["Sn", "8j", 0.2446, 0.2522, 0], ["F", "4d", 0.5, 0, 0], ["F", "8j", 0.0063, 0.6929, 0], ["F", "16k", 0.1773, 0.1326, 0.1257], ["F", "16k", 0.187, 0.1289, 0.3742]], "relaxed_in": "r²SCAN", "starting_structure": "a calculated one from the Alexandria database"}, "values": {"electron_mass_mₑ": "over 50", "electron_masses_by_direction_mₑ": {"along b": "over 50", "along c": "over 50", "along a": "over 50"}, "electron_density_of_states_mass_mₑ": 20, "effective_density_of_conduction_states_at_300_K_per_cm3": 2.2e+21, "distance_to_the_next_conduction_band_of_its_spin_eV": 0.0, "distance_to_the_conduction_bottom_of_the_other_spin_eV": 2.82, "hole_mass_mₑ": 3.1, "hole_masses_by_direction_mₑ": {"along c": 1.4, "along b": 4.8, "along a": 22}, "hole_density_of_states_mass_mₑ": 4.6, "effective_density_of_valence_states_at_300_K_per_cm3": 2.5e+20, "distance_to_the_next_valence_band_of_its_spin_eV": 0.03, "distance_to_the_valence_top_of_the_other_spin_eV": 0.0}, "ground_state": {"method": "r²SCAN", "program": "dft", "energy_above_hull_meV_per_atom": 64, "magnetic_order": "ferromagnetic", "kind_of_order_is_decided_in_this_method": false}, "notes_on_the_results": {"notes": ["Electrons: 120 mₑ along b, 270 along c and 290 along a, with a harmonic mean of 190. Their density-of-states mass, that of one band with both spins which would hold as many carriers as all their valleys do, is 19.9 mₑ. At the edge's own wavevector, the next band of its spin lies 0.03 eV higher. Among the states within 0.1 eV of the edge, that vertical distance falls to zero. The other spin's edge lies about 2.82 eV higher.", "The gap of these bands, 2.51 eV, is well under HSE06's, 4.48, so their edges may be other states than the real ones, or have other shapes.", "The remaining notes are on the crystal's structure and ground state.", "The crystal's relaxation moved far from the starting structure.", "The crystal's structure is within 0.1 Å of space group Cmmm.", "The magnetic order is undecided, since the lowest states are too close to rank with confidence."], "on_the_method": {"known_error": "We have no test on magnets or on bands as narrow as its electrons' and holes', whose masses depend strongly on the functional, and whose real carriers often hop as small polarons."}}, "run_times": {"this_property": ["r²SCAN single point with band energies, 6 runs (28 atoms, 96 k-points, spin-polarised): from 21 s (bands at 1 k-point) to 94 s (bands at 320 k-points) on 16 vCPUs (AMD EPYC), summing to 5.5 min.", "BoltzTraP2, band interpolation and Boltzmann transport (28 atoms, 16 bands, 457 irreducible k-points): 7 s on 4 vCPUs (AMD EPYC).", "Together these used 89 vCPU-minutes."]}}